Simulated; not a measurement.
{"formula": "C6H5BKN3", "space_group": "P-1", "property": "orbital make-up of the electronic states", "method": {"name": "r²SCAN+rVV10, with Löwdin's projections of the states", "program": "our DFT code", "known_error": "In our tests on 61 crystals, our DFT code and VASP agreed within 0.05 eV on a centre and 1 point on a share nine times in ten, but another choice of orbitals often changes a share by 10 to 60% of itself, and typically moves a centre by 0.1 eV, or by 0.3 for an early metal's d and 0.7 for a metal's p."}, "notes": ["Our DFT code projects the states on free atoms' orbitals, made orthogonal by Löwdin's method, and our own script averages over energy, so counts and shares are approximate.", "A shell's centre is the mean energy of the middle 80% of its filled states, over all its element's atoms, and its marks are the means around their 10% and 90% points. Its count includes its share of the bonds, so a formally empty shell has one too.", "Energies are from the valence-band top, and states are counted down to −12 eV, or −17 for K 3p. A shell may have gaps between its marks, so its centre is a mean and needn't be a level. Weight in a distant band can pull a mark far out, and the centre too.", "The shares of the highest filled and the lowest empty state are means over any states that are degenerate with them. Those within 0.3 eV can differ, since a flatter band nearby can outweigh that state.", "The rest of the states lies in shells that aren't named, such as most elements' outer s, or in no orbital, as between the atoms. Most metals' empty p shells aren't projected on, so their neighbours' counts and shares take in part of that weight.", "The remaining notes are on the crystal's structure and ground state.", "The gap in r²SCAN+rVV10 is typically 20 to 30% too narrow, by our tests."], "caution": "Some of these results are doubtful; see the notes after them.", "structure": {"cell": {"a": 9.332, "b": 9.961, "c": 9.918, "alpha": 79.97, "beta": 68.27, "gamma": 82.68}, "sites": [["K", "2i", 0.0461, 0.1446, 0.3131], ["K", "2i", 0.3568, 0.5898, 0.622], ["B", "2i", 0.1325, 0.6433, 0.2489], ["B", "2i", 0.3646, 0.0579, 0.7524], ["C", "2i", 0.0283, 0.5169, 0.3089], ["C", "2i", 0.0468, 0.7699, 0.3309], ["C", "2i", 0.1731, 0.6794, 0.0706], ["C", "2i", 0.2335, 0.4634, 0.9541], ["C", "2i", 0.2523, 0.069, 0.9155], ["C", "2i", 0.277, 0.5689, 0.9928], ["C", "2i", 0.2846, 0.6023, 0.2869], ["C", "2i", 0.3052, 0.9468, 0.6931], ["C", "2i", 0.3568, 0.2025, 0.6583], ["C", "2i", 0.3766, 0.2361, 0.2412], ["C", "2i", 0.4372, 0.1239, 0.1782], ["C", "2i", 0.4555, 0.9858, 0.2585], ["N", "2i", -0.0088, 0.8647, 0.389], ["N", "2i", 0.0441, 0.5775, 0.6572], ["N", "2i", 0.1731, 0.0786, 0.0351], ["N", "2i", 0.2669, 0.8611, 0.6516], ["N", "2i", 0.358, 0.31, 0.5915], ["N", "2i", 0.3962, 0.5709, 0.3128], ["H", "2i", 0.064, 0.6947, 0.0509], ["H", "2i", 0.1131, 0.4519, 0.9734], ["H", "2i", 0.228, 0.7766, 0.0331], ["H", "2i", 0.3173, 0.3845, 0.9029], ["H", "2i", 0.3337, 0.2333, 0.3595], ["H", "2i", 0.3672, 0.3341, 0.1766], ["H", "2i", 0.3995, 0.5733, 0.9717], ["H", "2i", 0.3838, 0.9815, 0.3747], ["H", "2i", 0.4193, 0.9076, 0.2148], ["H", "2i", 0.4797, 0.1324, 0.0591]], "relaxed_in": "r²SCAN+rVV10", "starting_structure": "a measured one from the Crystallography Open Database"}, "values": {"filled_shells": {"K 3p": {"electrons_per_atom": 6.0, "centre_eV": -11.39, "lower_mark_eV": -11.5, "upper_mark_eV": -11.3}, "B 2p": {"electrons_per_atom": 2.2, "centre_eV": -5.31, "lower_mark_eV": -8.0, "upper_mark_eV": -1.6}, "C 2p": {"electrons_per_atom": 2.8, "centre_eV": -3.71, "lower_mark_eV": -8.4, "upper_mark_eV": -1.0}, "N 2p": {"electrons_per_atom": 3.6, "centre_eV": -2.78, "lower_mark_eV": -4.0, "upper_mark_eV": -2.0}, "H 1s": {"electrons_per_atom": 0.7, "centre_eV": -4.89, "lower_mark_eV": -10.2, "upper_mark_eV": -2.1}}, "shares_within_0.3_eV_of_the_valence_band_top_percent": {"C 2p": 83, "B 2p": 7, "N 2p": 5, "H 1s": 3, "the rest": 3}, "shares_within_0.3_eV_of_the_conduction_band_bottom_percent": {"C 2p": 56, "N 2p": 26, "B 2p": 4, "H 1s": 1, "the rest": 13}, "shares_of_the_highest_filled_state_percent": {"C 2p": 84, "B 2p": 6, "N 2p": 5, "H 1s": 3, "the rest": 2}, "shares_of_the_lowest_empty_state_percent": {"C 2p": 58, "N 2p": 26, "B 2p": 4, "the rest": 13}}, "ground_state": {"method": "r²SCAN+rVV10", "program": "our DFT code", "energy_above_hull_meV_per_atom": 319, "magnetic_order": "none"}, "notes_on_the_results": {"notes": ["What a shell has below the lowest energy that is counted, as in the 2s bands of N, O and F, is left out, so its count can be short. That limit may run through a band here, so the marks and centres of H 1s may depend on it.", "The highest energy at which K 3p holds most of the states is −11.24 eV, and the next band begins 1.20 eV above that."]}, "run_times": {"this_property": ["Our DFT code, r²SCAN+rVV10 single point with density of states (64 atoms, 3×3×3 k-mesh, 252-point k-mesh for the density of states): 3.8 min on 16 vCPUs (AMD EPYC)."]}}